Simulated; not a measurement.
{"formula": "Sr3NiIn3", "space_group": "C2/m", "property": "plasma frequency and Fermi velocity", "method": {"name": "r²SCAN", "program": "The DFT code and BoltzTraP2 26.3.1", "known_error": "In our tests on 28 metals, its plasma frequencies missed the measured ones by 13% in the median and were mostly too high, most of all in the magnets Fe and FeSn, at 1.7 and 2.6 times the measured."}, "notes": ["BoltzTraP2 interpolated the bands from 1009 irreducible k-points. The sums over the Fermi surface are at 300 K, without spin–orbit coupling. The plasma frequency is Drude's, unscreened. All electrons are taken to have one mean free path λ, which isn't calculated. Correlations that make electrons heavier are left out."], "structure": {"cell": {"a": 12.418, "b": 4.352, "c": 16.681, "beta": 108.19}, "sites": [["Sr", "4i", 0.0152, 0, 0.3915], ["Sr", "4i", 0.1121, 0, 0.9196], ["Sr", "4i", 0.2456, 0, 0.242], ["Ni", "4i", 0.2866, 0, 0.6157], ["In", "4i", 0.3121, 0, 0.4586], ["In", "4i", 0.3926, 0, 0.92], ["In", "4i", 0.464, 0, 0.7576]], "relaxed_in": "r²SCAN", "starting_structure": "a calculated one from the Alexandria database"}, "values": {"plasma_frequency_eV": 3.05, "rms_fermi_velocity_1e5_m_per_s": 4.47, "resistivity_times_mean_free_path_1e-16_ohm_m2": 25.8, "lowest_plasma_frequency_eV": 1.53, "highest_plasma_frequency_eV": 4.69, "resistivity_times_mean_free_path_along_best_axis_1e-16_ohm_m2": 11.9, "resistivity_times_mean_free_path_along_worst_axis_1e-16_ohm_m2": 77.3}, "ground_state": {"method": "r²SCAN", "program": "dft", "energy_above_hull_meV_per_atom": 64, "magnetic_order": "none"}, "notes_on_the_results": {"notes": ["The plasma frequency is 4.69 eV along b, 1.91 at 4° from [101] and 1.53 at 14° from [10−1], with a root mean square of 3.05. On their own k-mesh, these sums have 0.55 states per eV and atom at the Fermi level.", "The resistivity times λ is 11.9 × 10⁻¹⁶ Ω m² along b, 51.6 at 4° from [101] and 77.3 at 14° from [10−1], with a harmonic mean of 25.8."]}, "run_times": {"this_property": ["r²SCAN single point with band energies, 7 runs (14 atoms, 120 k-points): from 29 s (bands at 64 k-points) to 1.8 min (bands at 1,009 k-points) on 16 vCPUs, summing to 6.4 min.", "BoltzTraP2, band interpolation and Boltzmann transport, 4 runs (14 atoms, 10 bands): from 3 s (64 irreducible k-points) to 6 s (1,009 irreducible k-points) on 4 vCPUs (AMD EPYC), summing to 16 s.", "Together these used 1.7 vCPU-hours."]}}